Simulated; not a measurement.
{"material": "amorphous SiO₂/largely crystalline HfO₂ with an oxide layer of 75% Ti and 25% Ge", "family": "dipole layers between amorphous silica and largely crystalline hafnia", "design": {"dopant": "Ti", "codopant": "Ge", "share": 25}, "added_cations_1e14_per_cm2": {"Ge": 1.81, "Ti": 5.44}, "method": "Learned potentials made this structure. NEP89 quenched the two films, and PET-MAD relaxed them, and then, with every mass set to 25 u, melted the middle of the stack at 5000 K, held it at 3200 K for 4.5 ps, cooled it to 1400 K in 9 ps and then to 100 K, and relaxed it. r²SCAN at 500 eV (PAW, Γ point, dipole correction) then relaxed it for up to 12 steps, towards 0.12 eV/Å. Atoms tagged 0 stayed where the potentials put them, and those tagged 2 moved as one body. The undoped stacks' and crystalline oxides' values were calculated beforehand in the DFT code, with the same PAW files. A threshold shift is the vacuum step of a blank, which is the same stack with a layer of HfO₂, less this stack's.", "check_against_measurements": "This method missed its check: for six elements, differences between mean shifts were 0.32 V off, where 0.25 was allowed and predicting no change gives 0.44. That supports a large change's direction, and not its size. The other quantities are unchecked. No measured shift was compared for Ge. Measured with Ti alone, in other stacks: about +0.25 V for 1 nm of its oxide (Maeng et al., Applied Physics Letters 96, 082905, 2010).", "limits": "There is no silicon channel, gate metal or fixed charge, and the layer was put at the interface by hand. The potentials have no explicit long-range electrostatics. PET-MAD's energies favour large dipoles more than r²SCAN's do, so it probably exaggerates differences between layers. The slab's free faces can set its gap. The melt's height is fixed by an assumed volume for each oxide, which the added thickness mostly repeats.", "note": "This is one small glass. Its step scatters from glass to glass by 0.6 to 1.2 V, depending on the layer, so only the mean of many is a prediction. A state's shares are as the DFT code divides it among the atoms, and another division would give other shares.", "zero_of_the_shifts": "The blank only adds HfO₂ to HfO₂, which should shift nothing, yet its vacuum step lies 0.26 ± 0.05 V from that of the stack with no layer, for an unknown cause. So the zero of these shifts is unsure by about that much, and those from the blank were mostly more negative than the measured ones. This layer's mean shift is negative from the blank and positive from the stack with no layer, so the calculation doesn't show which way it moves a threshold.", "threshold_shift_of_all_cells_V": {"mean": -0.078, "standard_error": 0.054, "cells": 124, "mean_from_the_stack_with_no_layer": 0.187}, "r2SCAN": {"vacuum_step_hafnia_less_silica_eV": -1.88, "slab_gap_eV": 2.961, "highest_filled_state_shares": {"Si": 0.03, "O": 0.94, "Hf": 0.0, "Ti": 0.03, "Ge": 0.0}, "lowest_empty_state_shares": {"Si": 0.01, "O": 0.19, "Hf": 0.03, "Ti": 0.78, "Ge": 0.0}, "threshold_shift_V": 0.039, "largest_force_left_eV_per_angstrom": 0.086, "dopants": {"Ge": {"effective_coordination_number": 4.47, "oxygen_bond_angstrom": 1.781, "share_of_its_oxygens_on_Si": 0.33, "share_of_its_oxygens_on_Hf": 0.56}, "Ti": {"effective_coordination_number": 4.24, "oxygen_bond_angstrom": 1.857, "share_of_its_oxygens_on_Si": 0.38, "share_of_its_oxygens_on_Hf": 0.5}}, "Si_O_Si_bridges": 41, "oxygens_on_one_Si": 14, "O_O_bonds": 0}, "structure_from_the_learned_potentials": {"cell_angstrom": [10.5, 10.5, 29.0], "elements": "Si O O O O Si Si O O O Si O Si O O Si Si O Si Si O O O O O O O Si O O Si O O O O O O O Si O Si Si O O Si O Si O O O O Si O O O O Si O O O Si O O Si O O Si O O Si Si Si O O O O Hf O O Hf Hf O O O O O Hf O O O O O Hf O O O Hf O O O O O O Hf O O Hf Hf Hf O O O O O Hf O O Hf Hf Hf O O Hf O O Hf O O O O Hf Hf O O Hf O Hf O Hf Hf O Hf Hf O O O O Ti O O O O Ge O O Ti O Ti O O O Ti O Ti Ti Ge O O", "tags": "111110100100100011010101010011010011110010011010100100100001111001011011112111211211121112121122212211112122121221111112222221212122112222122222111111111111111111111111", "positions_angstrom": [[7.106, 2.517, 14.548], [7.395, 1.637, 13.221], [2.775, 8.474, 9.698], [7.837, 9.841, 11.962], [7.916, 1.804, 15.765], [1.683, 9.349, 5.924], [9.181, 6.842, 9.622], [3.358, 4.165, 8.52], [4.925, 0.256, 5.682], [6.818, 7.237, 12.443], [9.61, 0.079, 6.109], [5.833, 0.377, 8.149], [3.143, 1.532, 11.41], [0.012, 7.313, 8.801], [5.95, 8.423, 5.353], [5.747, 9.278, 8.419], [8.565, 2.251, 10.038], [3.088, 3.942, 13.903], [7.364, 8.308, 6.197], [3.624, 5.192, 14.755], [2.105, 6.207, 7.768], [1.7, 1.868, 12.002], [8.967, 1.576, 5.931], [10.307, 2.398, 14.652], [4.511, 8.769, 7.473], [5.439, 8.616, 9.851], [7.072, 8.589, 7.78], [4.584, 9.181, 5.879], [9.582, 1.544, 11.126], [3.179, 10.368, 11.359], [1.116, 0.447, 8.23], [5.495, 10.423, 12.366], [8.209, 4.13, 6.621], [3.106, 8.949, 5.201], [6.759, 6.903, 15.184], [3.094, 9.792, 13.799], [7.129, 1.617, 10.676], [5.516, 2.523, 14.858], [8.014, 2.541, 6.853], [8.266, 6.064, 8.521], [8.04, 8.246, 11.946], [0.682, 6.831, 7.396], [0.907, 7.991, 6.318], [8.335, 7.984, 10.373], [5.909, 7.043, 13.757], [1.533, 2.036, 8.214], [6.925, 0.668, 12.019], [8.243, 2.182, 8.425], [1.42, 4.936, 10.045], [2.145, 10.183, 7.236], [6.48, 2.259, 6.445], [1.965, 9.468, 10.661], [10.131, 0.107, 7.666], [10.202, 5.732, 6.74], [7.417, 4.526, 16.844], [7.892, 6.78, 6.028], [8.597, 5.654, 6.971], [3.987, 2.076, 7.254], [8.492, 9.428, 5.789], [9.712, 5.995, 10.883], [4.33, 9.394, 12.857], [3.883, 6.261, 9.888], [9.345, 3.707, 9.949], [5.31, 1.259, 6.886], [0.48, 10.253, 5.23], [3.493, 1.993, 9.913], [3.064, 2.584, 8.453], [1.108, 10.458, 9.753], [4.13, 8.036, 11.939], [2.675, 5.5, 9.088], [4.105, 7.8, 10.33], [10.469, 4.571, 10.788], [0.269, 2.917, 20.08], [5.615, 5.05, 18.503], [2.03, 9.431, 21.985], [0.296, 0.39, 19.99], [7.363, 9.51, 18.443], [5.552, 0.215, 18.354], [9.028, 9.431, 21.983], [3.854, 9.581, 18.495], [2.057, 6.9, 19.567], [3.78, 9.104, 23.798], [7.27, 8.044, 19.845], [2.437, 6.24, 15.032], [2.215, 0.276, 18.2], [2.025, 1.458, 21.783], [3.616, 4.594, 18.075], [0.406, 5.558, 20.166], [3.621, 5.48, 20.202], [5.529, 4.179, 21.984], [7.381, 0.389, 20.137], [9.03, 4.182, 21.987], [5.323, 6.791, 19.604], [0.068, 3.866, 12.228], [3.778, 1.412, 23.738], [0.278, 6.664, 23.748], [3.78, 0.043, 22.267], [1.615, 8.334, 17.524], [7.279, 6.662, 23.743], [2.03, 4.182, 21.982], [6.989, 9.588, 16.333], [0.376, 8.121, 19.814], [3.792, 0.448, 20.169], [5.582, 1.638, 19.741], [0.281, 3.853, 23.797], [0.362, 0.21, 16.403], [5.528, 7.958, 23.374], [0.278, 0.045, 22.268], [2.256, 10.178, 15.584], [7.277, 3.853, 23.799], [8.947, 0.356, 18.133], [0.278, 9.106, 23.797], [9.026, 1.459, 21.787], [4.082, 2.826, 19.263], [0.996, 6.857, 16.162], [5.666, 8.142, 17.954], [4.09, 4.581, 16.178], [9.111, 1.712, 19.611], [9.09, 6.993, 19.7], [9.028, 7.959, 23.374], [9.03, 6.71, 21.789], [3.78, 6.662, 23.746], [5.528, 2.707, 23.373], [5.526, 1.458, 21.787], [0.278, 1.412, 23.74], [2.123, 1.776, 19.625], [7.277, 9.104, 23.798], [3.705, 8.23, 19.959], [5.526, 6.706, 21.79], [3.977, 9.416, 16.41], [9.029, 2.707, 23.373], [2.028, 7.96, 23.377], [7.301, 2.876, 19.295], [7.264, 5.579, 20.166], [0.279, 5.297, 22.274], [5.53, 9.429, 21.981], [3.78, 5.296, 22.272], [7.279, 1.411, 23.744], [0.208, 9.638, 18.306], [7.279, 5.294, 22.272], [2.027, 6.71, 21.792], [2.029, 2.707, 23.369], [7.28, 0.045, 22.27], [3.778, 3.853, 23.797], [9.762, 2.817, 17.78], [9.733, 6.019, 15.709], [0.971, 8.525, 14.936], [8.038, 5.401, 15.464], [9.212, 7.981, 13.024], [4.222, 2.063, 12.473], [2.911, 1.503, 15.244], [1.355, 5.655, 17.864], [7.346, 4.549, 18.634], [9.06, 5.27, 18.555], [3.645, 6.612, 18.13], [0.032, 2.044, 12.65], [0.011, 0.172, 13.367], [5.691, 8.539, 16.098], [4.816, 5.874, 13.838], [1.142, 8.646, 11.74], [1.923, 3.297, 18.258], [0.222, 8.966, 13.285], [7.675, 4.055, 14.29], [0.275, 4.205, 18.697], [9.709, 1.729, 16.149], [3.909, 2.428, 14.17], [5.242, 8.519, 14.108], [9.09, 8.314, 18.052]]}, "structure_after_r2SCAN": {"cell_angstrom": [10.5, 10.5, 29.0], "elements": "Si O O O O Si Si O O O Si O Si O O Si Si O Si Si O O O O O O O Si O O Si O O O O O O O Si O Si Si O O Si O Si O O O O Si O O O O Si O O O Si O O Si O O Si O O Si Si Si O O O O Hf O O Hf Hf O O O O O Hf O O O O O Hf O O O Hf O O O O O O Hf O O Hf Hf Hf O O O O O Hf O O Hf Hf Hf O O Hf O O Hf O O O O Hf Hf O O Hf O Hf O Hf Hf O Hf Hf O O O O Ti O O O O Ge O O Ti O Ti O O O Ti O Ti Ti Ge O O", "tags": "111110100100100011010101010011010011110010011010100100100001111001011011112111211211121112121122212211112122121221111112222221212122112222122222111111111111111111111111", "positions_angstrom": [[7.313, 2.795, 14.493], [7.54, 1.768, 13.253], [2.803, 8.544, 9.746], [7.927, 10.045, 11.84], [8.153, 2.202, 15.756], [1.683, 9.349, 5.924], [9.162, 6.901, 9.593], [3.358, 4.165, 8.52], [4.925, 0.256, 5.682], [6.899, 7.458, 12.301], [9.61, 0.079, 6.109], [5.833, 0.377, 8.149], [3.23, 1.656, 11.418], [0.012, 7.313, 8.801], [5.95, 8.423, 5.353], [5.747, 9.278, 8.419], [8.605, 2.379, 10.004], [3.258, 4.228, 13.874], [7.364, 8.308, 6.197], [3.821, 5.519, 14.642], [2.105, 6.207, 7.768], [1.78, 1.991, 11.986], [8.967, 1.576, 5.931], [10.51, 2.745, 14.556], [4.511, 8.769, 7.473], [5.458, 8.612, 9.848], [7.072, 8.589, 7.78], [4.584, 9.181, 5.879], [9.664, 1.675, 11.039], [3.268, 10.484, 11.371], [1.116, 0.447, 8.23], [5.59, 10.62, 12.291], [8.209, 4.13, 6.621], [3.106, 8.949, 5.201], [7.009, 7.194, 15.046], [3.265, 10.006, 13.789], [7.176, 1.874, 10.717], [5.718, 2.847, 14.789], [8.014, 2.541, 6.853], [8.266, 6.064, 8.521], [8.125, 8.454, 11.833], [0.682, 6.831, 7.396], [0.907, 7.991, 6.318], [8.414, 8.149, 10.273], [6.083, 7.299, 13.669], [1.533, 2.036, 8.214], [7.023, 0.867, 12.007], [8.243, 2.182, 8.425], [1.407, 4.999, 10.034], [2.145, 10.183, 7.236], [6.48, 2.259, 6.445], [2.035, 9.578, 10.696], [10.131, 0.107, 7.666], [10.202, 5.732, 6.74], [7.85, 4.949, 16.701], [7.892, 6.78, 6.028], [8.597, 5.654, 6.971], [3.987, 2.076, 7.254], [8.492, 9.428, 5.789], [9.665, 6.089, 10.89], [4.437, 9.581, 12.786], [3.851, 6.291, 9.927], [9.356, 3.833, 9.875], [5.31, 1.259, 6.886], [0.48, 10.253, 5.23], [3.548, 2.03, 9.899], [3.064, 2.584, 8.453], [1.14, 10.506, 9.766], [4.185, 8.169, 11.954], [2.675, 5.5, 9.088], [4.119, 7.83, 10.359], [10.452, 4.685, 10.75], [0.688, 3.52, 19.976], [6.068, 5.67, 18.321], [2.493, 10.078, 21.844], [0.744, 1.0, 19.844], [7.789, 10.059, 18.273], [6.032, 0.812, 18.19], [9.491, 10.078, 21.842], [4.347, 10.183, 18.362], [2.505, 7.489, 19.422], [4.243, 9.752, 23.656], [7.74, 8.665, 19.721], [2.66, 6.608, 14.891], [2.646, 0.794, 18.086], [2.488, 2.106, 21.642], [4.045, 5.154, 17.966], [0.843, 6.162, 20.029], [4.078, 6.093, 20.066], [5.992, 4.826, 21.842], [7.826, 0.995, 19.998], [9.493, 4.83, 21.845], [5.763, 7.379, 19.468], [0.072, 4.004, 12.191], [4.242, 2.059, 23.596], [0.741, 7.311, 23.607], [4.244, 0.691, 22.126], [1.989, 8.89, 17.27], [7.742, 7.31, 23.602], [2.493, 4.83, 21.84], [7.382, 9.955, 16.134], [0.831, 8.708, 19.665], [4.266, 1.058, 20.023], [6.048, 2.238, 19.59], [0.745, 4.5, 23.655], [0.703, 0.683, 16.303], [5.992, 8.606, 23.232], [0.741, 0.693, 22.126], [2.536, 10.452, 15.563], [7.741, 4.5, 23.657], [9.361, 0.903, 18.005], [0.741, 9.754, 23.655], [9.49, 2.106, 21.645], [4.542, 3.422, 19.13], [1.242, 7.254, 16.027], [6.09, 8.709, 17.872], [4.383, 5.018, 16.067], [9.544, 2.289, 19.475], [9.534, 7.569, 19.554], [9.491, 8.606, 23.233], [9.493, 7.357, 21.648], [4.243, 7.31, 23.604], [5.991, 3.354, 23.232], [5.99, 2.105, 21.646], [0.742, 2.06, 23.598], [2.566, 2.329, 19.481], [7.74, 9.751, 23.656], [4.144, 8.826, 19.809], [5.99, 7.353, 21.648], [4.415, 9.902, 16.31], [9.492, 3.355, 23.231], [2.491, 8.607, 23.236], [7.747, 3.484, 19.191], [7.705, 6.196, 20.011], [0.742, 5.945, 22.133], [5.993, 10.076, 21.84], [4.243, 5.944, 22.131], [7.743, 2.059, 23.603], [0.627, 10.186, 18.176], [7.742, 5.942, 22.13], [2.491, 7.357, 21.651], [2.492, 3.355, 23.228], [7.743, 0.693, 22.129], [4.242, 4.501, 23.656], [10.186, 3.335, 17.668], [10.032, 6.36, 15.506], [1.085, 8.91, 14.885], [8.342, 5.722, 15.225], [9.243, 8.172, 12.97], [4.312, 2.26, 12.437], [3.138, 1.795, 15.205], [1.763, 6.212, 17.751], [7.782, 5.134, 18.483], [9.49, 5.833, 18.414], [4.063, 7.178, 17.978], [0.095, 2.197, 12.576], [-0.096, 0.418, 13.358], [6.044, 8.938, 15.974], [5.02, 6.116, 13.707], [1.217, 8.839, 11.833], [2.351, 3.855, 18.155], [0.205, 9.222, 13.29], [7.889, 4.312, 14.142], [0.7, 4.751, 18.58], [9.98, 2.153, 16.082], [4.101, 2.72, 14.122], [5.42, 8.766, 14.035], [9.523, 8.847, 17.898]]}, "run_times": ["melt and quench of 2 cells with the learned potential PET-MAD, 64 runs (168 atoms): 2,078 to 5,121 s each on 4 vCPUs (AMD EPYC, Intel Xeon).", "r²SCAN relaxation, 128 runs (168 atoms): 101 to 669 s each on 16 vCPUs (AMD EPYC, Intel Xeon).", "HSE06 single point, 4 runs (168 atoms): 376 to 597 s each on 16 vCPUs (AMD EPYC)."]}